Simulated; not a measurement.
{"formula": "Ac2OsO6", "space_group": "P2_1/c", "property": "relaxed structure and formation energy", "method": {"name": "r²SCAN", "program": "dft", "known_error": "On oxides and halides in our tests, it missed measured formation enthalpies by 0.07 eV per atom and volumes by 1% on average."}, "notes": ["The values with spin–orbit coupling rest on a further run, with no atom moved and the spins started along c. All the others leave it out.", "The hull is built from a list of measured and predicted phases of these elements, in the same method. Most of those were relaxed by a learned potential and then loosely by DFT, which in a few left the potential's cell as it was.", "In our tests the cohesive energies of 22 transition metals missed by 0.4 eV per atom on average, and a compound carries its elements' errors in proportion.", "A label such as O1 counts that element's sites, in the structure's order.", "The formation energy is relative to fcc Ac, hcp Os and O₂ molecules.", "Our list of phases has no other structure of this formula, so none was compared.", "Actinium has no stable isotope, so this crystal is radioactive.", "The magnetic orders were compared without spin–orbit coupling, which is strong on Os, and can change which is lowest.", "r²SCAN can choose the wrong magnetic order, or give one to a crystal that really has none."], "caution": "Some of these results are doubtful; see the notes after them.", "structure": {"cell": {"a": 5.666, "b": 6.532, "c": 9.118, "beta": 122}, "sites": [["Ac", "4e", 0.2865, 0.0909, 0.7469], ["Os", "2a", 0, 0, 0], ["O", "4e", 0.1165, 0.0449, 0.234], ["O", "4e", 0.1886, 0.7416, 0.0603], ["O", "4e", 0.3385, 0.1452, 0.0457]], "relaxed_in": "r²SCAN", "before_relaxation": {"source": "a calculated one from the Alexandria database", "space_group": "P2_1/c", "cell": {"a": 5.716, "b": 6.529, "c": 9.27, "beta": 122.28}, "sites": [["Ac", "4e", 0.2828, 0.0921, 0.7481], ["Os", "2a", 0, 0, 0], ["O", "4e", 0.1095, 0.0482, 0.2329], ["O", "4e", 0.1916, 0.7377, 0.0642], ["O", "4e", 0.3394, 0.1442, 0.0475]]}}, "values": {"formation_energy_eV_per_atom": -2.635, "energy_above_hull_meV_per_atom": 6, "cohesive_energy_eV_per_atom": 6.21, "band_gap_eV": 0.36, "gap_is_direct": false, "least_direct_gap_eV": 0.41, "density_g_per_cm3": 8.59, "volume_Å3_per_atom": 15.9, "magnetic_order": "antiferromagnetic", "kind_of_order_is_decided_in_this_method": true, "net_moment_μB_per_formula_unit": 0.0, "formation_energy_with_spin_orbit_eV_per_atom": -2.635, "band_gap_with_spin_orbit_eV": 0.32, "dimensions_of_bonding": 3, "is_polar": false, "nearest_neighbours_Å": {"Os–O": 1.89, "Ac–O": 2.49}, "neighbours": {"Ac": "8 O at 2.49 to 2.84 Å [1 more O at 3.41 Å]", "Os": "6 O (2 at 1.89, 2 at 1.92 and 2 at 1.98 Å) [OsO₆ octahedron]", "O1": "1 Os at 1.89 Å and 2 Ac at 2.54 and 2.55 Å", "O2": "1 Os at 1.92 Å and 3 Ac (1 at 2.63, 1 at 2.76 and 1 at 2.84 Å)", "O3": "1 Os at 1.98 Å and 3 Ac (1 at 2.49, 1 at 2.60 and 1 at 2.65 Å)"}, "shortest_distances_of_other_pairs_Å": {"Ac–Os": 3.31}, "lowest_mixture_of_other_formulas": [{"formula": "Ac3Os2O10", "space_group": "C2/m", "share_of_atoms": 0.833, "formation_energy_eV_per_atom": -2.552, "structure_is_by_analogy": true}, {"formula": "Ac2O2(O2)", "space_group": "C2/m", "share_of_atoms": 0.167, "formation_energy_eV_per_atom": -3.087, "structure_is_by_analogy": true}], "energy_above_that_mixture_meV_per_atom": 6}, "notes_on_the_results": {"notes": ["DFT reaches this structure both by itself and after a learned potential has taken the relaxation's first steps. No distortion of lower symmetry was looked for, except any that an order of spins or orbitals brings, so the crystal may be unstable against one.", "Through its 8 O, Ac shares a face with 1 Os, edges with 4 Ac and 2 Os, and corners with 6 Ac and 1 Os. Through its 6 O, Os shares faces with 2 Ac, edges with 4 Ac, and corners with 2 Ac.", "The relaxed crystal is itself among the listed phases, one from Alexandria.", "The band gap is indirect, from the zone-boundary point k = (0.5, 0.5, 0) to the zone-boundary point k = (0.5, 0.5, −0.5). The least direct gap lies at the zone-boundary point k = (0.5, 0.5, −0.5). Here k is in the reciprocal axes of the conventional cell.", "Spin–orbit coupling changes the gap by at most a third, and on average narrows the direct gaps by under a third of the least one, so the bands are taken not to be inverted by it.", "Without a U, the gap in r²SCAN of a compound with moments on an open d shell can be several times too narrow."]}, "run_times": {"relaxation_and_ground_state": ["The learned potential PET-MAD, first guess at the structure, which DFT may not use (18 atoms): 17 s on 4 vCPUs (AMD EPYC).", "r²SCAN single point, 3 runs (18 atoms): from 30 s (60 k-points, light settings) to 75 s (36 k-points, spin-polarised) on 4 vCPUs (Intel Xeon), summing to 2.7 min.", "r²SCAN single point, 15 runs (spin-polarised): from 12 s (18 atoms, 80 k-points, light settings) to 85 s (18 atoms, 192 k-points) on 16 vCPUs, summing to 7.5 min.", "r²SCAN single point (18 atoms, 126 k-points, spin-polarised): 9 s on one H100 GPU.", "r²SCAN relaxation (18 atoms, 140 k-points, spin-polarised, 13 steps): 59 s on one H100 GPU.", "r²SCAN relaxation (18 atoms, 36 k-points, spin-polarised, 5 steps): 2.8 min on 4 vCPUs (AMD EPYC).", "r²SCAN relaxation (18 atoms, 60 k-points, spin-polarised, 5 steps): 62 s on 16 vCPUs (AMD EPYC).", "r²SCAN single point with band energies (18 atoms, 126 k-points, bands at 198 k-points, spin-polarised): 63 s on 16 vCPUs (AMD EPYC 9R45).", "r²SCAN single point with band energies (18 atoms, 126 k-points, bands at 14 k-points, spin-polarised): 10 s on one H100 GPU.", "r²SCAN single point with band energies (18 atoms, 40 k-points, bands at 13 k-points, spin-polarised): 91 s on 4 vCPUs (Intel Xeon 6975P-C).", "r²SCAN+SOC single point with band energies, 2 runs (18 atoms, 40 k-points): 1.7 min (bands at 13 k-points) and 8.4 min (with a search for the band edges over many further k-points) on 16 vCPUs (AMD EPYC).", "Together these used 5.7 vCPU-hours and 79 s of an H100."]}}